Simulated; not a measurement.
{"formula": "Ga(NH3)F3", "space_group": "Aem2", "property": "orbital make-up of the electronic states", "method": {"name": "r²SCAN+rVV10, with Löwdin's projections of the states", "program": "our DFT code", "known_error": "In our tests on 61 crystals, our DFT code and VASP agreed within 0.05 eV on a centre and 1 point on a share nine times in ten, but another choice of orbitals often changes a share by 10 to 60% of itself, and typically moves a centre by 0.1 eV, or by 0.3 for an early metal's d and 0.7 for a metal's p."}, "notes": ["Our DFT code projects the states on free atoms' orbitals, made orthogonal by Löwdin's method, and our own script averages over energy, so counts and shares are approximate.", "A shell's centre is the mean energy of the middle 80% of its filled states, over all its element's atoms, and its marks are the means around their 10% and 90% points. Its count includes its share of the bonds, so a formally empty shell has one too.", "What a shell has below the lowest energy that is counted, as in the 2s bands of N, O and F, is left out, so its count can be short.", "Energies are from the valence-band top, and states are counted down to −12 eV, or −17 for Ga 4s. A shell may have gaps between its marks, so its centre is a mean and needn't be a level. Weight in a distant band can pull a mark far out, and the centre too.", "The shares of the highest filled and the lowest empty state are means over any states that are degenerate with them. Those within 0.3 eV can differ, since a flatter band nearby can outweigh that state.", "The rest of the states lies in shells that aren't named, such as most elements' outer s, or in no orbital, as between the atoms.", "The remaining notes are on the crystal's structure and ground state.", "The gap in r²SCAN+rVV10 is typically 20 to 30% too narrow, by our tests."], "structure": {"cell": {"a": 5.416, "b": 5.428, "c": 9.566}, "sites": [["Ga", "4c", 0.2514, 0.25, 0], ["N", "4c", 0.2022, 0.25, 0.2038], ["H", "4c", 0.0198, 0.25, 0.2319], ["H", "8d", 0.2813, 0.0981, 0.2481], ["F", "4a", 0, 0, 0.4765], ["F", "4b", 0.5, 0, 0.0175], ["F", "4c", 0.2951, 0.25, 0.8087]], "relaxed_in": "r²SCAN+rVV10", "starting_structure": "a measured one from the Crystallography Open Database"}, "values": {"filled_shells": {"Ga 4s": {"electrons_per_atom": 0.5, "centre_eV": -5.24, "lower_mark_eV": -7.8, "upper_mark_eV": -2.2}, "Ga 4p": {"electrons_per_atom": 0.6, "centre_eV": -3.07, "lower_mark_eV": -5.0, "upper_mark_eV": -1.4}, "N 2p": {"electrons_per_atom": 4.3, "centre_eV": -3.46, "lower_mark_eV": -5.1, "upper_mark_eV": -0.2}, "H 1s": {"electrons_per_atom": 0.4, "centre_eV": -4.61, "lower_mark_eV": -5.1, "upper_mark_eV": -3.0}, "F 2p": {"electrons_per_atom": 5.6, "centre_eV": -1.62, "lower_mark_eV": -4.4, "upper_mark_eV": -0.5}}, "shares_within_0.3_eV_of_the_valence_band_top_percent": {"F 2p": 54, "N 2p": 39, "Ga 4p": 1, "H 1s": 1, "Ga 4s": 1, "the rest": 4}, "shares_within_0.3_eV_of_the_conduction_band_bottom_percent": {"Ga 4s": 50, "H 1s": 14, "F 2p": 5, "Ga 4p": 4, "N 2p": 3, "the rest": 25}, "shares_of_the_highest_filled_state_percent": {"F 2p": 52, "N 2p": 41, "Ga 4p": 1, "Ga 4s": 1, "H 1s": 1, "the rest": 4}, "shares_of_the_lowest_empty_state_percent": {"Ga 4s": 51, "H 1s": 16, "F 2p": 4, "N 2p": 2, "Ga 4p": 1, "the rest": 26}}, "ground_state": {"method": "r²SCAN+rVV10", "program": "our DFT code", "energy_above_hull_meV_per_atom": 0, "magnetic_order": "none"}, "run_times": {"this_property": ["Our DFT code, r²SCAN+rVV10 single point with density of states (16 atoms, 180 k-points, 1,440-point k-mesh for the density of states): 22 s on 16 vCPUs (AMD EPYC)."]}}